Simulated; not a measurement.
{"formula": "Mn2P4O13", "space_group": "C2/c", "property": "Bader charges", "method": {"name": "r²SCAN+U+rVV10 (U = 1.7 eV on Mn), with Bader's analysis of the density", "program": "our DFT code", "known_error": "In our tests on over 100 crystals, our DFT code's and VASP's mean charges of an element differed by 0.01 e in the median, and by about 0.3 e at most, in perchlorates, where our DFT code's match a calculation with all the electrons."}, "notes": ["Sites are numbered by element in the order of the structure's list, and are given only where an element's atoms differ by 0.05 e or more.", "A Bader charge is not an oxidation state: in a salt it's usually smaller, and in an alloy it also counts how the atoms share the space.", "Our own script averages the atoms' charges, and gives any maximum of the density on a bond between two like atoms of a non-metal or metalloid to those atoms.", "The remaining notes are on the crystal's structure and ground state.", "In our tests on oxides, the gap in r²SCAN with a U missed measured ones by 0.5 eV on average, and was about as often too wide as too narrow.", "r²SCAN+U+rVV10 can choose the wrong magnetic order, or give one to a crystal that really has none."], "caution": "The crystal's structure or ground state is in some doubt; see the notes after the results.", "structure": {"cell": {"a": 12.792, "b": 6.115, "c": 14.922, "beta": 123.52}, "sites": [["Mn", "8f", 0.1654, 0.0569, 0.0928], ["P", "8f", 0.0553, 0.2332, 0.8628], ["P", "8f", 0.1637, 0.4375, 0.6485], ["O", "4e", 0, 0.8866, 0.25], ["O", "8f", 0.0604, 0.0543, 0.9356], ["O", "8f", 0.0519, 0.4013, 0.6647], ["O", "8f", 0.1689, 0.3599, 0.8944], ["O", "8f", 0.2187, 0.0377, 0.2394], ["O", "8f", 0.1705, 0.2506, 0.5853], ["O", "8f", 0.1271, 0.3569, 0.0815]], "relaxed_in": "r²SCAN+U+rVV10 (U = 1.7 eV on Mn)", "starting_structure": "a calculated one from the Materials Project"}, "values": {"mean_charges_e": {"Mn": 1.97, "P": 3.9, "O": -1.5}, "charges_of_unlike_sites_e": {"O1": -1.59, "O2": -1.47, "O3": -1.61, "O4": -1.52, "O5": -1.47, "O6": -1.44, "O7": -1.46}, "mean_basin_volumes_Å3": {"Mn": 8.4, "P": 2.8, "O": 15.4}}, "ground_state": {"method": "r²SCAN+U+rVV10", "program": "our DFT code", "energy_above_hull_meV_per_atom": 9, "magnetic_order": "antiferromagnetic"}, "notes_on_the_results": {"notes": ["The basins leave out 6% of the cell, where the density is under 0.001 electrons per bohr³.", "The remaining notes are on the crystal's structure and ground state.", "The crystal's relaxation moved far from the starting structure.", "The crystal's strongest bonds, judged by their lengths, formed layers before its relaxation, and now form a three-dimensional network."]}, "run_times": {"this_property": ["Our DFT code, r²SCAN+U+rVV10 single point with Bader charges (76 atoms, 50 k-points, spin-polarised): 2.8 min on 16 vCPUs (Intel Xeon)."]}}